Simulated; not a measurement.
{"molecule": "Ti(C5Me5)(OMe)", "what": "How methoxo(pentamethylcyclopentadienyl)titanium ionises, takes up an electron and breaks into ions, in the gas", "formula": "C11H18OTi", "ligands": {"C5Me5": "pentamethylcyclopentadienyl", "OMe": "methoxo"}, "about": "Each species is calculated as one molecule in vacuum, in its lowest form found. Molecules are chosen to fill series, and some have never been made.", "series": ["The ions of Ti(OMe)X, in the gas", "The ions of Ti(C5Me5)(OMe)ₙ, in the gas", "Ions by the loss of X from Ti(OMe)X, in the gas", "Ions by the loss of C5Me5 from Ti(C5Me5)(OMe)ₙ, in the gas", "Ions by the loss of OMe from Ti(OMe)X, in the gas", "Ions by the loss of OMe from Ti(C5Me5)(OMe)ₙ, in the gas"], "method": {"program": "PySCF 2.15.1, with density fitting. Our own code converges most of its orbitals, by direct minimisation, moves the atoms, and does some of its sums in a faster order.", "structures": "Relaxed in ωB97X-D3(BJ) and def2-TZVP (def2-SVP on C and H past 12 atoms), with core potentials beyond Kr, and with diffuse s and p functions for an anion. Differences of its forces gave the harmonic vibrations. Hirshfeld's charges and spins rest on spherical, spin-restricted Hartree–Fock atoms in their ground configurations, with fractional fillings.", "search": "A neutral's shapes, conformers and spins were searched with the learned potential OrbMol-v2, and then with DFT. Each ion was relaxed in its likely spins, first in def2-SVP, from the neutral's structure, from forms that the potential proposed and, with up to 8 atoms, from stretched and bent ones. It's the lowest form that any start reached, even if its bonds changed. Other isomers weren't searched for, and may lie lower.", "energies": "Differences of single points on those structures, with all electrons and scalar relativity (X2C), in x2c-TZVPPall with diffuse s, p and d functions (on H, x2c-TZVPall with a diffuse s). Each electronic state is the lowest found in ωB97X-D3(BJ), and the other methods start from it. Open shells are unrestricted, and so is a singlet where that was found to lower it. The main method is ωB97M-V, whose VV10 term is added after convergence, and B2GP-PLYP is a double hybrid. Each species has the spin that is lowest in ωB97M-V, unless all three other functionals put another lower. PBE0, and r²SCAN more so, tend to spread a hole or an extra electron too widely, which makes such ions too stable. An anion counts only if it holds its electron, in ωB97M-V and at its own structure, since the energy of one that doesn't depends on the basis.", "shared_terms": "Every method's value includes the same spin–orbit shift, from two-component X2C with Boettger's screening, in a split-valence basis, with 30% exact and 70% non-collinear Slater exchange, whose spin part is scaled where a transition metal's spin would otherwise change. In tests that scaling itself lowered a state by up to 0.14 eV (2% of an ionisation energy), and which states had it isn't recorded. The shift can also miss much of a degenerate level's lowering, which matters most in small radicals of heavy metals. Adiabatic values and thresholds are for 0 K, with the same unscaled zero-point energies. Vertical ones have none. An affinity is positive where the anion lies below the neutral.", "neutrals_whose_search_was_refined_in_PBE0-D3(BJ)_in_dft": ["Ti(C5Me5)(OMe)", "C5Me5", "OCH3"]}, "checks_against_measurements": ["On 24 measured vertical ionisation energies of transition metals' compounds (d⁰ and d¹⁰ halides and oxides, metallocenes and two carbonyls), ωB97M-V is off by a mean of 0.22 eV (2.3%), which passes the limit of 5% that was set beforehand, as do its trends. It had no case like this one, so this counts as unchecked.", "On 23 measured adiabatic ionisation energies of transition metals' compounds (small oxides, carbonyls, Cp compounds and three monofluorides), ωB97M-V is off by a mean of 0.22 eV (2.9%), which passes the limit of 5% that was set beforehand, as do its trends. It had no case like this one, so this counts as unchecked.", "On 36 measured adiabatic electron affinities of transition metals' compounds (mostly oxides and carbonyls, with only two halides), ωB97M-V is off by a mean of 0.20 eV (9.8%), which passes the limit of 12% that was set beforehand, as do its trends. It had no case like this one, so this counts as unchecked.", "On 14 measured vertical detachment energies (two thirds of them of metal halides' closed-shell anions), ωB97M-V is off by a mean of 0.13 eV (2.7%), but that is too few to judge. It gave no value for 1 more. Its mean signed error is -2.0%, and its largest is 0.22 eV. Its differences between related molecules are 17% off, and 5 of the 5 that are clearly not zero have the right sign. The other methods' mean errors are PBE0-D3(BJ) 11.1% on 14, r²SCAN-D4 15.0% on 14, B2GP-PLYP-D3(BJ) 5.4% on 14, CCSD(T) 1.2% on 14.", "On 16 measured thresholds of dissociative ionisation (of halomethanes, three hydrides and three carbonyls), ωB97M-V is off by a mean of 0.25 eV (2.1%), which passes the limit of 3% that was set beforehand, as do its trends. It had no case like this one, so this counts as unchecked.", "Vertical affinities and the other thresholds have no check of their own."], "check_of_the_search": "120 of these molecules, of up to 25 atoms, were drawn at random and calculated again from other starts, with twice the search. Of 63 main-group ones, 59 kept their ionisation energies and adiabatic affinity within 0.05 eV (about 0.5% of an ionisation energy), and in 1 a value changed by over 0.2 eV or only one search found the ion. Of 57 with a transition metal, 54 kept their ionisation energies and adiabatic affinity within 0.05 eV (about 0.5% of an ionisation energy), and in none a value changed by over 0.2 eV or only one search found the ion.", "check_in_a_second_code": "Psi4 1.11 repeated ωB97M-V's single points for 56 small molecules drawn at random, from its own first guess and with no search for the electronic state. Of 99 adiabatic ionisation energies and affinities, 88 agree within 0.02 eV (about 0.2% of an ionisation energy, or 1% of an affinity), and 9 differ by over 0.1 eV. In 8 of those Psi4's total energies are the higher, as they would be if it stopped in a higher state. The median difference is 0.3 meV. ", "doubts": ["Some of these results are doubtful; see the notes after them."], "ionisation": {"vertical_ionisation_energy": {"eV": {"ωB97M-V": 5.56, "PBE0-D3(BJ)": 5.53, "r²SCAN-D4": 5.57, "B2GP-PLYP-D3(BJ)": 5.5}, "agreement": "They agree on its sign, and span 0.07 eV (1% of ωB97M-V's).", "of_which_eV": {"spin–orbit": 0.0}}, "adiabatic_ionisation_energy": {"eV": {"ωB97M-V": 5.48, "PBE0-D3(BJ)": 5.44, "r²SCAN-D4": 5.48, "B2GP-PLYP-D3(BJ)": 5.42}, "agreement": "They agree on its sign, and span 0.06 eV (1% of ωB97M-V's).", "of_which_eV": {"zero-point": 0.03, "spin–orbit": 0.0}}, "the_ion's_relaxation_from_the_neutral's_structure_in_ωB97M-V_eV": -0.11, "the_orbital_that_is_emptied_in_ωB97M-V": {"percent_on": {"Ti 3d": 60, "Ti 4s": 34}, "rms_radius_Å": 1.6, "without_that_electron_it_is_a": "doublet"}}, "attachment": {"vertical_electron_affinity": {"eV": {"ωB97M-V": 0.04, "PBE0-D3(BJ)": 0.03, "r²SCAN-D4": 0.08, "B2GP-PLYP-D3(BJ)": -0.12}, "agreement": "They disagree on its sign, and span 0.20 eV.", "of_which_eV": {"spin–orbit": 0.0}}, "adiabatic_electron_affinity": {"eV": {"ωB97M-V": 0.13, "PBE0-D3(BJ)": 0.07, "r²SCAN-D4": 0.13, "B2GP-PLYP-D3(BJ)": -0.08}, "agreement": "They disagree on its sign, and span 0.21 eV (162% of ωB97M-V's).", "of_which_eV": {"zero-point": 0.05, "spin–orbit": 0.0}}, "anion's_vertical_detachment_energy": {"eV": {"ωB97M-V": 0.11, "PBE0-D3(BJ)": 0.05, "r²SCAN-D4": 0.11, "B2GP-PLYP-D3(BJ)": -0.09}, "agreement": "They disagree on its sign, and span 0.20 eV (182% of ωB97M-V's).", "of_which_eV": {"spin–orbit": 0.0}}, "the_ion's_relaxation_from_the_neutral's_structure_in_ωB97M-V_eV": -0.05, "the_extra_electron's_orbital_in_the_relaxed_anion_in_ωB97M-V": {"percent_on": {"Ti 4s": 47, "Ti 3d": 29, "beyond the free atoms' filled and partly filled shells": 16}, "rms_radius_Å": 3.2, "without_that_electron_it_is_a": "triplet"}}, "breaking": {"a_threshold_is": "The least energy that an electron has to bring, for two parts at rest in their lowest forms. An ion can appear later than that, since no barrier or rate of breaking is calculated, and attachment happens only at the molecule's resonances, which aren't calculated either. A negative threshold means that the step gives out energy. To break a bond into neutrals or an ion pair, an electron usually has to excite the molecule first, which can take several eV more than the energy given. Only the breaks that are listed were calculated, and another, such as one within a ligand or the loss of H2 or HX, may need less.", "breaks": [{"parts": [{"species": "Ti(OMe)", "name": "methoxotitanium", "spins": {"Ti(OMe)": "quartet", "Ti(OMe)⁺": "triplet", "Ti(OMe)⁻": "triplet"}, "in_ωB97M-V_eV": {"adiabatic ionisation energy": 6.04, "adiabatic electron affinity": 0.77}}, {"species": "C5Me5", "name": "pentamethylcyclopentadienyl radical", "spins": {"C5Me5": "doublet", "C5Me5⁺": "triplet", "C5Me5⁻": "singlet"}, "in_ωB97M-V_eV": {"adiabatic ionisation energy": 6.84, "adiabatic electron affinity": 1.26}}], "thresholds": [{"bond dissociation energy at 0 K": "Ti(C5Me5)(OMe) → Ti(OMe) + C5Me5", "eV": {"ωB97M-V": 4.32, "PBE0-D3(BJ)": 4.25, "r²SCAN-D4": 4.18, "B2GP-PLYP-D3(BJ)": 4.58}, "agreement": "They agree on its sign, and span 0.40 eV (9% of ωB97M-V's).", "of_which_eV": {"zero-point": -0.12, "spin–orbit": 0.0}}, {"dissociative ionisation": "e⁻ + Ti(C5Me5)(OMe) → Ti(OMe)⁺ + C5Me5 + 2 e⁻", "eV": {"ωB97M-V": 10.36, "PBE0-D3(BJ)": 10.36, "r²SCAN-D4": 10.22, "B2GP-PLYP-D3(BJ)": 10.55}, "agreement": "They agree on its sign, and span 0.33 eV (3% of ωB97M-V's).", "of_which_eV": {"zero-point": -0.1, "spin–orbit": 0.0}, "dissociation_energy_of_Ti(C5Me5)(OMe)⁺_into_these_in_ωB97M-V_eV": 4.88}, {"dissociative ionisation": "e⁻ + Ti(C5Me5)(OMe) → Ti(OMe) + C5Me5⁺ + 2 e⁻", "eV": {"ωB97M-V": 11.16, "PBE0-D3(BJ)": 10.95, "r²SCAN-D4": 10.79, "B2GP-PLYP-D3(BJ)": 11.29}, "agreement": "They agree on its sign, and span 0.50 eV (4% of ωB97M-V's).", "of_which_eV": {"zero-point": -0.1, "spin–orbit": 0.0}, "dissociation_energy_of_Ti(C5Me5)(OMe)⁺_into_these_in_ωB97M-V_eV": 5.68}, {"dissociative attachment": "e⁻ + Ti(C5Me5)(OMe) → Ti(OMe)⁻ + C5Me5", "eV": {"ωB97M-V": 3.55, "PBE0-D3(BJ)": 3.65, "r²SCAN-D4": 3.62, "B2GP-PLYP-D3(BJ)": 3.86}, "agreement": "They agree on its sign, and span 0.31 eV (9% of ωB97M-V's).", "of_which_eV": {"zero-point": -0.14, "spin–orbit": 0.0}, "dissociation_energy_of_Ti(C5Me5)(OMe)⁻_into_these_in_ωB97M-V_eV": 3.68}, {"dissociative attachment": "e⁻ + Ti(C5Me5)(OMe) → Ti(OMe) + C5Me5⁻", "eV": {"ωB97M-V": 3.06, "PBE0-D3(BJ)": 3.06, "r²SCAN-D4": 3.02, "B2GP-PLYP-D3(BJ)": 3.26}, "agreement": "They agree on its sign, and span 0.24 eV (8% of ωB97M-V's).", "of_which_eV": {"zero-point": -0.17, "spin–orbit": 0.0}, "dissociation_energy_of_Ti(C5Me5)(OMe)⁻_into_these_in_ωB97M-V_eV": 3.19}, {"ion pair": "e⁻ + Ti(C5Me5)(OMe) → Ti(OMe)⁺ + C5Me5⁻ + e⁻", "eV": {"ωB97M-V": 9.1, "PBE0-D3(BJ)": 9.17, "r²SCAN-D4": 9.06, "B2GP-PLYP-D3(BJ)": 9.24}, "agreement": "They agree on its sign, and span 0.18 eV (2% of ωB97M-V's).", "of_which_eV": {"zero-point": -0.14, "spin–orbit": 0.0}}]}, {"parts": [{"species": "Ti(C5Me5)", "name": "(pentamethylcyclopentadienyl)titanium", "spins": {"Ti(C5Me5)": "quartet", "Ti(C5Me5)⁺": "triplet", "Ti(C5Me5)⁻": "triplet"}, "in_ωB97M-V_eV": {"adiabatic ionisation energy": 5.07, "adiabatic electron affinity": 0.56}}, {"species": "OCH3", "name": "methoxy radical", "spins": {"OCH3": "doublet", "OCH3⁺": "singlet", "OCH3⁻": "singlet"}, "in_ωB97M-V_eV": {"adiabatic ionisation energy, to OCH3⁺ (rearranged)": 7.17, "adiabatic electron affinity": 1.46}, "notes": ["OCH3⁺ has 1 stretched or broken C–H bond (1.89 Å) and 1 new O–H contact at a bonding distance (0.98 Å).", "In the search's def2-SVP, the lowest form with the neutral's bonds is a triplet 3.5 eV higher, which may not be a minimum."]}], "thresholds": [{"bond dissociation energy at 0 K": "Ti(C5Me5)(OMe) → Ti(C5Me5) + OCH3", "eV": {"ωB97M-V": 4.98, "PBE0-D3(BJ)": 4.82, "r²SCAN-D4": 4.88, "B2GP-PLYP-D3(BJ)": 5.1}, "agreement": "They agree on its sign, and span 0.28 eV (6% of ωB97M-V's).", "of_which_eV": {"zero-point": -0.13, "spin–orbit": 0.0}}, {"dissociative ionisation": "e⁻ + Ti(C5Me5)(OMe) → Ti(C5Me5)⁺ + OCH3 + 2 e⁻", "eV": {"ωB97M-V": 10.05, "PBE0-D3(BJ)": 9.93, "r²SCAN-D4": 9.99, "B2GP-PLYP-D3(BJ)": 10.27}, "agreement": "They agree on its sign, and span 0.34 eV (3% of ωB97M-V's).", "of_which_eV": {"zero-point": -0.12, "spin–orbit": 0.0}, "dissociation_energy_of_Ti(C5Me5)(OMe)⁺_into_these_in_ωB97M-V_eV": 4.57}, {"dissociative ionisation": "e⁻ + Ti(C5Me5)(OMe) → Ti(C5Me5) + OCH3⁺ (rearranged) + 2 e⁻", "eV": {"ωB97M-V": 12.16, "PBE0-D3(BJ)": 12.19, "r²SCAN-D4": 12.32, "B2GP-PLYP-D3(BJ)": 12.28}, "agreement": "They agree on its sign, and span 0.16 eV (1% of ωB97M-V's).", "of_which_eV": {"zero-point": -0.02, "spin–orbit": 0.0}, "dissociation_energy_of_Ti(C5Me5)(OMe)⁺_into_these_in_ωB97M-V_eV": 6.67}, {"dissociative attachment": "e⁻ + Ti(C5Me5)(OMe) → Ti(C5Me5)⁻ + OCH3", "eV": {"ωB97M-V": 4.42, "PBE0-D3(BJ)": 4.48, "r²SCAN-D4": 4.56, "B2GP-PLYP-D3(BJ)": 4.65}, "agreement": "They agree on its sign, and span 0.23 eV (5% of ωB97M-V's).", "of_which_eV": {"zero-point": -0.17, "spin–orbit": 0.0}, "dissociation_energy_of_Ti(C5Me5)(OMe)⁻_into_these_in_ωB97M-V_eV": 4.55}, {"dissociative attachment": "e⁻ + Ti(C5Me5)(OMe) → Ti(C5Me5) + OCH3⁻", "eV": {"ωB97M-V": 3.52, "PBE0-D3(BJ)": 3.45, "r²SCAN-D4": 3.49, "B2GP-PLYP-D3(BJ)": 3.6}, "agreement": "They agree on its sign, and span 0.15 eV (4% of ωB97M-V's).", "of_which_eV": {"zero-point": -0.16, "spin–orbit": 0.0}, "dissociation_energy_of_Ti(C5Me5)(OMe)⁻_into_these_in_ωB97M-V_eV": 3.65}, {"ion pair": "e⁻ + Ti(C5Me5)(OMe) → Ti(C5Me5)⁺ + OCH3⁻ + e⁻", "eV": {"ωB97M-V": 8.59, "PBE0-D3(BJ)": 8.56, "r²SCAN-D4": 8.6, "B2GP-PLYP-D3(BJ)": 8.77}, "agreement": "They agree on its sign, and span 0.21 eV (2% of ωB97M-V's).", "of_which_eV": {"zero-point": -0.15, "spin–orbit": 0.0}}]}], "notes": ["In ωB97M-V the lowest dissociative ionisation here is e⁻ + Ti(C5Me5)(OMe) → Ti(C5Me5)⁺ + OCH3 + 2 e⁻, at 10.05 eV. It's the lowest in the other methods too.", "In ωB97M-V the lowest dissociative attachment here is e⁻ + Ti(C5Me5)(OMe) → Ti(OMe) + C5Me5⁻, at 3.06 eV. It's the lowest in the other methods too."]}, "structures": [{"species": "Ti(C5Me5)(OMe)", "spin": "triplet", "⟨S²⟩_in_ωB97M-V": 2.0, "spins_relaxed": ["singlet", "triplet"], "electronic_energies_of_other_low_spins_over_this_one_eV": {"singlet": {"ωB97M-V": 0.29, "PBE0-D3(BJ)": 0.33, "r²SCAN-D4": 0.35, "B2GP-PLYP-D3(BJ)": 0.36, "note": "This is a mixture of spins (⟨S²⟩ is 0.99 in ωB97M-V), so the pure singlet's gap may differ much. It's probably about twice as large."}}, "in_ωB97X-D3(BJ)": {"parts": [{"part": "Ti", "count": 1, "Hirshfeld_charge_e": 0.32, "Hirshfeld_spin": 1.78}, {"part": "C5Me5", "count": 1, "distances_Å": {"Ti–C": [2.319, 2.32, 2.355, 2.356, 2.379]}, "Hirshfeld_charge_e": -0.06, "Hirshfeld_spin": 0.19}, {"part": "OMe", "count": 1, "distances_Å": {"Ti–O": 1.836}, "Hirshfeld_charge_e": -0.27, "Hirshfeld_spin": 0.03}], "angles_degrees": {"C5Me5–Ti–O": [179]}, "zero_point_energy_eV": 7.191, "atoms_Å": "Ti 0.000 0.000 0.000; C -0.834 0.003 3.287; C -1.340 0.199 1.883; C -1.432 1.444 1.188; C -1.002 2.783 1.723; C -2.051 1.202 -0.071; C -2.368 2.241 -1.112; C -2.343 -0.189 -0.162; C -3.043 -0.875 -1.304; C -1.905 -0.813 1.045; C -2.097 -2.259 1.414; H -0.060 0.740 3.546; H -1.651 0.110 4.022; H -0.398 -0.998 3.426; H -0.129 2.695 2.387; H -1.811 3.255 2.307; H -0.734 3.477 0.913; H -3.372 2.670 -0.950; H -1.649 3.073 -1.088; H -2.353 1.817 -2.127; H -2.700 -1.913 -1.426; H -4.134 -0.908 -1.137; H -2.872 -0.354 -2.257; H -3.059 -2.412 1.934; H -1.302 -2.617 2.086; H -2.098 -2.909 0.526; C 2.936 -0.652 -1.173; O 1.667 -0.361 -0.680; H 2.876 -1.145 -2.161; H 3.483 -1.329 -0.490; H 3.539 0.268 -1.290"}}, {"species": "Ti(C5Me5)(OMe)⁺", "spin": "doublet", "⟨S²⟩_in_ωB97M-V": 0.75, "spins_relaxed": ["doublet", "quartet"], "starts_relaxed": {"by the learned potential": 26, "by DFT": 4}, "in_ωB97X-D3(BJ)": {"parts": [{"part": "Ti", "count": 1, "Hirshfeld_charge_e": 0.71, "Hirshfeld_spin": 0.96}, {"part": "C5Me5", "count": 1, "distances_Å": {"Ti–C": [2.246, 2.271, 2.271, 2.319, 2.319]}, "Hirshfeld_charge_e": 0.39, "Hirshfeld_spin": 0.05}, {"part": "OMe", "count": 1, "distances_Å": {"Ti–O": 1.771}, "Hirshfeld_charge_e": -0.1, "Hirshfeld_spin": -0.01}], "angles_degrees": {"C5Me5–Ti–O": [167]}, "zero_point_energy_eV": 7.225, "atoms_Å": "Ti 0.000 0.000 0.000; C -2.611 1.753 -1.283; C -2.122 0.926 -0.125; C -2.215 -0.499 -0.025; C -2.856 -1.419 -1.028; C -1.652 -0.889 1.235; C -1.604 -2.288 1.788; C -1.202 0.298 1.903; C -0.595 0.361 3.278; C -1.499 1.416 1.060; C -1.207 2.856 1.384; H -2.505 1.226 -2.242; H -3.682 1.978 -1.155; H -2.083 2.714 -1.356; H -2.795 -1.020 -2.051; H -3.924 -1.546 -0.790; H -2.399 -2.419 -1.022; H -2.524 -2.495 2.359; H -1.535 -3.043 0.993; H -0.755 -2.431 2.472; H 0.066 1.231 3.397; H -1.391 0.450 4.035; H -0.018 -0.543 3.516; H -2.028 3.276 1.988; H -1.119 3.474 0.479; H -0.285 2.970 1.971; C 2.833 -0.929 -1.114; O 1.563 -0.596 -0.581; H 3.595 -0.235 -0.727; H 2.806 -0.866 -2.212; H 3.095 -1.956 -0.817"}}, {"species": "Ti(C5Me5)(OMe)⁻", "spin": "doublet", "⟨S²⟩_in_ωB97M-V": 0.88, "spins_relaxed": ["doublet", "quartet"], "electronic_energies_of_other_low_spins_over_this_one_eV": {"quartet": {"ωB97M-V": 0.23, "PBE0-D3(BJ)": -0.06, "r²SCAN-D4": -0.07, "B2GP-PLYP-D3(BJ)": 0.08}}, "starts_relaxed": {"by the learned potential": 44, "by DFT": 4}, "in_ωB97X-D3(BJ)": {"parts": [{"part": "Ti", "count": 1, "Hirshfeld_charge_e": 0.03, "Hirshfeld_spin": 1.11}, {"part": "C5Me5", "count": 1, "distances_Å": {"Ti–C": [2.366, 2.387, 2.393, 2.429, 2.432]}, "Hirshfeld_charge_e": -0.61, "Hirshfeld_spin": -0.05}, {"part": "OMe", "count": 1, "distances_Å": {"Ti–O": 1.831}, "Hirshfeld_charge_e": -0.42, "Hirshfeld_spin": -0.07}], "angles_degrees": {"C5Me5–Ti–O": [178]}, "zero_point_energy_eV": 7.141, "atoms_Å": "Ti 0.000 0.000 0.000; C -2.690 -1.910 1.028; C -2.104 -0.524 1.011; C -1.251 0.034 2.008; C -0.798 -0.651 3.269; C -1.002 1.395 1.658; C -0.223 2.388 2.478; C -1.703 1.672 0.451; C -1.758 3.004 -0.247; C -2.381 0.490 0.052; C -3.281 0.345 -1.146; H -1.995 -2.633 1.483; H -3.636 -1.945 1.603; H -2.904 -2.267 0.009; H -0.677 -1.734 3.115; H -1.526 -0.508 4.093; H 0.173 -0.262 3.610; H -0.866 2.886 3.230; H 0.604 1.902 3.017; H 0.220 3.171 1.844; H -1.928 2.883 -1.327; H -2.572 3.638 0.154; H -0.814 3.557 -0.129; H -4.335 0.563 -0.888; H -3.240 -0.675 -1.555; H -2.984 1.030 -1.954; C 2.676 -1.007 -1.458; O 1.520 -0.569 -0.849; H 3.281 -0.158 -1.841; H 2.456 -1.671 -2.320; H 3.317 -1.579 -0.755"}}], "notes_on_the_results": {"doubts": ["The methods disagree on the spin of Ti(C5Me5)(OMe)⁻: the quartet is lower in PBE0-D3(BJ) and r²SCAN-D4, by up to 0.07 eV. The relaxed Ti(C5Me5)(OMe)⁻ is taken as the doublet in every method.", "In the reference determinant of B2GP-PLYP-D3(BJ), Ti(C5Me5)(OMe)⁻ is a mixture of spins (⟨S²⟩ is 1.65, against 0.75 for a pure doublet), which makes B2GP-PLYP-D3(BJ) less sure.", "In B2GP-PLYP-D3(BJ), Ti(C5Me5)(OMe)⁻ slid away from the electronic state that it started in.", "The methods disagree on the spin of Ti(OMe): the doublet is lower in ωB97M-V, by up to 0.06 eV. The relaxed Ti(OMe) is taken as the quartet in every method.", "The doublet of Ti(C5Me5) lies too close to its quartet to be sure of its spin.", "The methods disagree on the spin of Ti(C5Me5)⁻: the quintet is lower in r²SCAN-D4, by up to 0.09 eV. The relaxed Ti(C5Me5)⁻ is taken as the triplet in every method.", "In ωB97M-V, Ti(C5Me5)(OMe)⁻ at the neutral's structure is a mixture of spins (⟨S²⟩ is 0.99, against 0.75 for a pure doublet), and no energy is corrected for that.", "In B2GP-PLYP-D3(BJ), Ti(C5Me5)(OMe)⁻ at the neutral's structure slid away from the electronic state that it started in.", "Ti(C5Me5)(OMe)⁻ holds its electron so weakly that more diffuse functions might bind it markedly more."]}, "run_times": ["ωB97X-D3(BJ) relaxations of a neutral species, with its vibrations, and its single points in four functionals and with spin–orbit coupling, and its ions at that structure, its Hartree–Fock orbitals and its dipole in small fields, in PySCF, 2 runs (26 to 31 atoms): 4,125 to 6,320 s each on 16 vCPUs (AMD EPYC).", "search over the ions' shapes, conformers and spins, with the learned potential OrbMol-v2, 5 runs (5 to 31 atoms): 30 to 293 s each on 4 vCPUs (AMD EPYC).", "ωB97X-D3(BJ) relaxations of a cation, with its vibrations, and its single points in four functionals and with spin–orbit coupling, in PySCF, 2 runs (26 to 31 atoms): 1,718 to 3,424 s each on 16 vCPUs (AMD EPYC).", "ωB97X-D3(BJ) relaxations of an anion, with its vibrations, and its single points in four functionals and with spin–orbit coupling, in PySCF, 2 runs (26 to 31 atoms): 4,000 to 5,077 s each on 16 vCPUs (AMD EPYC).", "search over shapes, conformers and spins, with the learned potential OrbMol-v2, 2 runs (6 to 26 atoms): 21 to 98 s each on 4 vCPUs (AMD EPYC).", "ωB97X-D3(BJ) relaxations of a neutral species, with its vibrations, and its single points in four functionals and with spin–orbit coupling, and its ions at that structure, its Hartree–Fock orbitals and its dipole in small fields, in PySCF, 2 runs (5 to 6 atoms): 64 to 701 s each on 4 vCPUs (AMD EPYC).", "ωB97X-D3(BJ) relaxations of a cation, with its vibrations, and its single points in four functionals and with spin–orbit coupling, in PySCF, 2 runs (5 to 6 atoms): 71 to 671 s each on 4 vCPUs (AMD EPYC).", "ωB97X-D3(BJ) relaxations of an anion, with its vibrations, and its single points in four functionals and with spin–orbit coupling, in PySCF, 2 runs (5 to 6 atoms): 70 to 1,043 s each on 4 vCPUs (AMD EPYC, Intel Xeon).", "ωB97X-D3(BJ) relaxations of a neutral species, with its vibrations, and its single points in four functionals and with spin–orbit coupling, and its ions at that structure, its Hartree–Fock orbitals and its dipole in small fields, in PySCF (25 atoms): 2,127 s on 8 vCPUs (AMD EPYC).", "ωB97X-D3(BJ) relaxations of a cation, with its vibrations, and its single points in four functionals and with spin–orbit coupling, in PySCF (25 atoms): 1,708 s on 8 vCPUs (AMD EPYC).", "ωB97X-D3(BJ) relaxations of an anion, with its vibrations, and its single points in four functionals and with spin–orbit coupling, in PySCF (25 atoms): 1,566 s on 8 vCPUs (AMD EPYC)."]}